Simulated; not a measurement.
{"material": "amorphous La₂O₃", "defect": "interstitial Co", "method": "These results are calculated by density functional theory, in the hybrid HSE06 unless a key names another functional. The film is modelled by 6 periodic cells, with no surface, which were chosen from 9 for a low energy and a wide gap. First the learned potential PET-MAD-S 1.6 quenched them from the melt at about 400 K/ps, with springs to keep hot anions from pairing. r²SCAN then aged each by keeping whichever of over 100 local disturbances lowered it, and r²SCAN+rVV10 relaxed it to zero stress. Plain r²SCAN then relaxed its atoms once more. Each site is a random hollow of a cell. The film only relaxes about the defect, and isn't melted or annealed with it, so an impurity that was there during growth may be bonded otherwise. The search can move the defect by a bond or more, and to another place at each charge. Our plane-wave PAW DFT code relaxed each charge at fixed volume and spin, first in r²SCAN (500 eV) from distorted starts and from the neighbouring charges' structures, and then in HSE06 (450 eV) from the best of those, at Γ. Spin–orbit coupling and zero-point motion are left out. Charged cells have Kumagai and Oba's correction, and vertical levels that of Gake et al., both in our own code, with the film's dielectric constants from perturbation theory in r²SCAN, at Γ in one to three of its cells.", "known_error": "In our tests, mostly on vacancies, H and main-group guests in oxides and nitrides, a site's thermodynamic level in HSE06 moved by 0.05 eV in VASP at the same structures (root mean square), by 0.2 in a cell four times as large, and by 0.2 with 60% more starts, which moved a mean of six sites by 0.1. Most hardly moved, and a few by 1 eV or more. Those starts moved HSE06's vertical levels by 0.4 eV, and formation energies in both HSE06 and r²SCAN by 0.2, apart from two sites in Si₃N₄. Where we compared them, HSE06's gaps of such cells lay from about 1.5 eV under measured ones (SiO₂ and AlN) to about 1 over (Nb₂O₅), so whether a level near an edge is in a real film's gap isn't settled.", "check_against_measurements": "In HSE06, eleven vertical levels in amorphous oxides were 0.9 eV from measured absorption, photoemission and detrapping energies (root mean square), which misses our bar of 0.6, though an absorption also has the attraction that these leave out. The error in a change was 1.2 eV, against 2.1 for predicting none. HSE06's thermodynamic levels in two silicate glasses failed against redox potentials in melts: under 80% of pairs were in order, and changes were worse than predicting none. A melt compensates each charge and these cells don't, and the errors follow the defect's charge, by about 1 eV for each unit.", "definitions": "A level is the Fermi level at which two relaxed charges are equal in energy, whatever barrier lies between them. A vertical level keeps the atoms of its first charge, and has no attraction between electron and hole. Each method's edges are its own highest filled and lowest empty levels of the same cell with nothing added. They can be tail states, and they and the film's own traps can lie on the miscoordinated atoms that a fast quench leaves. U is the level at which a charge gains an electron less that at which it loses one. It is given only at sites where every carrier is on or beside the defect, and the spin on the Co changes in both steps with no bond between anions made or broken, so its mean needn't be the difference of the mean levels. A carrier counts as spread if under about half of it lies in a sphere of 15 atoms' volume. So small a cell can't hold a shallow, hydrogen-like state. A state with no unpaired electron is spin-restricted. Each method has its own state of each charge, which is the lowest that it found, except that one with a spread carrier has to be 0.7 eV lower to count, and one with a carrier trapped elsewhere 0.5 eV. Charges that weren't tried can be lower, as the film itself can trap further carriers. A bond is any contact within 0.45 Å of the covalent radii's sum that no third atom bridges at over 80°. Formation energies have the Fermi level at the method's own valence edge, and exchange atoms with fcc Co. They leave out what the glass itself gained, where undoing the defect shows a gain. If the Co held all the change, its formal valence would be the charge. An atom's spin or share is that in its Voronoi cell.", "charges_tried": ["+4", "+3", "+2", "+1", "0"], "site": "5 of 6", "caution": "Some of these results are doubtful; see the notes after them.", "place_angstrom": [9.76, 3.73, 1.3], "the_host_cells_atoms_by_number_of_bonds_in_r2scan": {"La": {"5": 8, "6": 17, "7": 15, "8": 2}, "O": {"3": 3, "4": 47, "5": 12, "6": 1}}, "structure_before_relaxing_made_from_the_r2scan_host": {"lattice_angstrom": [[12.421, 0.421, 0.186], [0.425, 12.312, 0.241], [0.185, 0.238, 12.143]], "positions_angstrom": {"La1": [4.16, 7.69, 5.84], "La2": [9.65, 11.9, 9.86], "La3": [10.95, 7.91, 4.19], "La4": [7.41, 8.99, 4.88], "La5": [1.46, 9.87, 4.12], "La6": [0.98, 8.54, 7.6], "La7": [1.62, 6.64, 2.17], "La8": [3.49, 9.17, 10.96], "La9": [10.35, 8.55, 9.67], "La10": [2.48, 11.75, 0.96], "La11": [3.89, 10.97, 7.68], "La12": [0.43, 1.17, 6.45], "La13": [2.88, 1.97, 9.9], "La14": [11.09, 0.85, 3.43], "La15": [5.96, 11.67, 10.76], "La16": [8.38, 11.49, 2.75], "La17": [4.83, 6.02, 12.04], "La18": [8.47, 5.75, 6.68], "La19": [6.52, 2.39, 9.13], "La20": [6.88, 8.6, 8.55], "La21": [10.77, 6.17, 0.32], "La22": [4.8, 8.68, 2.32], "La23": [4.47, 5.54, 8.35], "La24": [11.04, 4.44, 4.1], "La25": [4.81, 12.5, 3.65], "La26": [1.34, 4.95, 6.2], "La27": [11.62, 10.38, 1.04], "La28": [1.58, 5.58, 10.2], "La29": [1.01, 11.6, 9.94], "La30": [7.2, 2.44, 3.92], "La31": [7.65, 8.65, 12.23], "La32": [7.83, 6.08, 2.73], "La33": [10.48, 10.85, 6.29], "La34": [9.29, 2.31, 6.63], "La35": [1.57, 3.12, 1.08], "La36": [8.09, 5.39, 10.48], "La37": [11.13, 4.41, 8.86], "La38": [4.08, 2.4, 6.28], "La39": [5.24, 2.47, 0.69], "La40": [7.07, 12.0, 6.69], "La41": [11.02, 2.14, 12.18], "La42": [4.62, 4.96, 3.65], "O43": [3.0, 7.71, 3.79], "O44": [6.21, 4.19, 10.94], "O45": [0.93, 1.55, 11.61], "O46": [8.65, 6.51, 12.48], "O47": [6.22, 6.57, 7.38], "O48": [10.91, 5.13, 6.61], "O49": [0.17, 11.58, 5.33], "O50": [8.94, 6.93, 8.77], "O51": [10.26, 6.12, 2.58], "O52": [5.58, 9.43, 6.55], "O53": [8.47, 3.92, 8.38], "O54": [4.4, 3.28, 8.46], "O55": [2.92, 3.92, 11.28], "O56": [3.86, 4.99, 5.91], "O57": [12.84, 6.0, 4.26], "O58": [6.54, 7.21, 10.6], "O59": [2.16, 9.82, 9.03], "O60": [6.74, 2.1, 6.32], "O61": [6.37, 0.97, 2.03], "O62": [1.81, 2.81, 5.64], "O63": [5.86, 7.16, 4.21], "O64": [1.36, 10.24, 11.85], "O65": [5.23, 9.75, 0.22], "O66": [5.13, 9.86, 9.39], "O67": [8.86, 0.67, 4.42], "O68": [4.46, 12.48, 5.9], "O69": [12.52, 8.84, 2.68], "O70": [11.47, 10.37, 8.65], "O71": [3.43, 11.86, 10.85], "O72": [0.65, 5.27, 0.39], "O73": [5.96, 6.87, 1.39], "O74": [3.56, 6.82, 10.21], "O75": [2.58, 9.47, 6.21], "O76": [9.76, 10.01, 4.17], "O77": [1.96, 0.55, 8.1], "O78": [4.83, 2.62, 4.08], "O79": [1.05, 4.01, 8.54], "O80": [11.15, 2.11, 8.19], "O81": [6.52, 4.14, 2.39], "O82": [6.75, 11.35, 4.43], "O83": [8.04, 13.15, 10.68], "O84": [10.39, 4.28, 11.19], "O85": [0.61, 11.32, 2.32], "O86": [4.95, 1.61, 10.93], "O87": [12.11, 9.07, 5.85], "O88": [11.63, 2.87, 2.13], "O89": [8.2, 9.97, 10.22], "O90": [8.64, 4.17, 4.69], "O91": [7.45, 9.22, 2.36], "O92": [10.29, 12.47, 1.75], "O93": [10.29, 8.6, -0.15], "O94": [3.28, 4.7, 1.86], "O95": [2.38, 6.64, 7.57], "O96": [11.16, 2.42, 5.19], "O97": [3.21, 1.4, 1.52], "O98": [11.44, 12.35, 11.29], "O99": [5.79, 12.6, 8.54], "O100": [9.22, 12.53, 7.67], "O101": [3.27, 7.61, 0.82], "O102": [3.46, 10.71, 2.91], "O103": [8.82, 7.14, 4.86], "O104": [11.84, 6.82, 9.96], "O105": [8.43, 9.8, 6.94], "Co106": [9.76, 3.73, 1.3]}}, "gap_in_hse06_ev": 4.7, "gap_in_r2scan_ev": 3.69, "levels": [{"charges": "+4/+3", "above_valence_edge_in_hse06_ev": 0.65, "below_conduction_edge_in_hse06_ev": 4.05, "above_valence_edge_in_r2scan_ev": 0.44}, {"charges": "+3/+2", "above_valence_edge_in_hse06_ev": 1.54, "below_conduction_edge_in_hse06_ev": 3.16, "above_valence_edge_in_r2scan_ev": 1.38}, {"charges": "+2/+1", "above_valence_edge_in_hse06_ev": 2.91, "below_conduction_edge_in_hse06_ev": 1.79, "above_valence_edge_in_r2scan_ev": 1.8}, {"charges": "+1/0", "above_valence_edge_in_hse06_ev": 3.88, "below_conduction_edge_in_hse06_ev": 0.81, "above_valence_edge_in_r2scan_ev": 3.16, "notes_on_hse06": ["Here a carrier lies mainly on the film's atoms beyond the defect's first neighbours at charge 0, in a trap that the film has anyway or that the defect made."]}], "vertical_levels": [{"from_charge": "+4", "to_charge": "+3", "above_valence_edge_in_hse06_ev": 1.59, "below_conduction_edge_in_hse06_ev": 3.1}, {"from_charge": "+3", "to_charge": "+4", "above_valence_edge_in_hse06_ev": -0.5, "below_conduction_edge_in_hse06_ev": 5.19, "notes_on_hse06": ["Here it lies within the valence band."]}, {"from_charge": "+3", "to_charge": "+2", "above_valence_edge_in_hse06_ev": 2.7, "below_conduction_edge_in_hse06_ev": 1.99}, {"from_charge": "+2", "to_charge": "+3", "above_valence_edge_in_hse06_ev": 0.39, "below_conduction_edge_in_hse06_ev": 4.31}, {"from_charge": "+1", "to_charge": "+2", "above_valence_edge_in_hse06_ev": 1.2, "below_conduction_edge_in_hse06_ev": 3.5}], "u_by_charge_in_hse06_ev": {"+3": 0.9, "+2": 1.37}, "gained_by_the_glass_itself_in_hse06_ev": 1.73, "gained_by_the_glass_itself_in_r2scan_ev": 1.77, "states_in_hse06": [{"charge": "+4", "unpaired_electrons": 3, "carriers": "on or beside the defect", "lowest_of_the_charges_tried_at_fermi_levels": "below 0.65 eV", "correction_included_in_hse06_ev": 1.2, "bonds_of_the_added_Co": "O at 1.74, O at 1.77, O at 1.77, O at 1.79 Å", "atoms_with_most_spin": [{"atom": "Co106", "spin": 2.33}, {"atom": "O88", "spin": 0.22, "from_the_added_atom_angstrom": 1.7, "bonds": "Co at 1.74, La at 2.60, La at 2.62, La at 2.75 Å"}, {"atom": "O84", "spin": 0.19, "from_the_added_atom_angstrom": 1.8, "bonds": "Co at 1.77, La at 2.50, La at 2.51, La at 2.69 Å"}, {"atom": "O46", "spin": 0.11, "from_the_added_atom_angstrom": 1.8, "bonds": "Co at 1.79, La at 2.44, La at 2.63, La at 2.71, La at 3.00 Å"}], "unpaired_electrons_tried_in_either_method": [1, 3, 5], "starts": {"HSE06": 2, "r²SCAN": 34}, "largest_force_ev_per_angstrom": 0.013, "relaxed_positions_of_atoms_that_moved_over_0.15_angstrom": {"La1": [4.58, 8.0, 5.6], "La2": [9.45, 11.1, 9.78], "La3": [11.03, 8.16, 4.03], "La4": [8.07, 8.27, 6.09], "La5": [1.71, 10.78, 4.51], "La6": [1.28, 8.57, 7.33], "La7": [1.72, 6.6, 2.29], "La8": [3.0, 9.16, 10.88], "La9": [10.59, 7.81, 9.15], "La10": [2.3, 11.72, 1.01], "La12": [0.99, 1.54, 6.33], "La13": [2.89, 2.29, 9.71], "La14": [10.91, 0.97, 3.21], "La15": [6.02, 11.32, 11.33], "La16": [8.12, 10.58, 3.04], "La17": [4.57, 6.05, 12.0], "La18": [7.68, 4.8, 6.37], "La19": [6.72, 1.94, 9.03], "La20": [6.58, 8.42, 8.92], "La21": [10.95, 6.74, 0.58], "La22": [4.73, 8.8, 2.07], "La25": [4.75, 12.63, 3.52], "La26": [1.11, 5.12, 6.47], "La27": [11.45, 10.44, 0.87], "La28": [1.3, 5.6, 10.24], "La29": [0.51, 11.62, 9.56], "La30": [7.4, 2.19, 3.94], "La31": [8.09, 8.46, 12.35], "La32": [7.69, 6.46, 3.01], "La33": [10.76, 11.02, 6.38], "La34": [9.77, 2.11, 6.88], "La36": [8.17, 5.07, 10.2], "La37": [11.66, 3.35, 10.02], "La38": [4.49, 2.12, 6.3], "La39": [5.04, 2.35, 0.34], "La40": [7.44, 11.68, 6.65], "La41": [8.71, 1.32, 12.31], "La42": [4.23, 4.65, 3.93], "O43": [3.65, 7.11, 3.64], "O44": [6.89, 3.31, 11.01], "O45": [0.89, 2.14, 11.19], "O46": [8.78, 5.84, 12.42], "O47": [6.0, 6.58, 6.96], "O48": [11.99, 3.75, 6.21], "O49": [0.08, 12.28, 5.43], "O50": [8.62, 6.87, 8.49], "O51": [9.92, 5.26, 2.26], "O52": [6.01, 9.62, 6.9], "O53": [8.52, 3.6, 8.36], "O54": [4.7, 3.32, 8.34], "O55": [3.27, 4.14, 11.18], "O56": [2.96, 6.71, 6.91], "O57": [12.59, 6.34, 4.43], "O58": [6.1, 6.37, 10.11], "O59": [2.11, 10.03, 8.86], "O60": [6.82, 2.48, 6.26], "O61": [6.53, 1.11, 1.51], "O62": [2.82, 3.71, 5.7], "O63": [6.65, 8.33, 4.09], "O64": [1.22, 10.65, 11.62], "O65": [6.73, 9.96, 1.21], "O66": [4.9, 9.9, 9.71], "O67": [9.18, 0.61, 4.95], "O68": [3.34, 12.63, 5.5], "O69": [12.2, 8.31, 1.98], "O70": [11.66, 10.41, 8.51], "O71": [4.11, 10.53, 12.41], "O73": [6.09, 7.01, 1.21], "O74": [3.2, 6.89, 10.1], "O75": [2.99, 9.63, 6.1], "O76": [9.43, 9.76, 4.87], "O77": [2.1, 0.61, 8.2], "O78": [4.99, 2.44, 3.96], "O79": [1.25, 3.88, 8.72], "O80": [11.61, 1.72, 8.41], "O81": [6.58, 4.83, 4.19], "O82": [6.82, 12.06, 4.44], "O83": [7.98, 12.62, 10.84], "O84": [9.77, 3.5, 11.68], "O85": [0.41, 11.29, 2.39], "O86": [4.7, 1.2, 10.77], "O87": [12.4, 9.59, 5.5], "O88": [9.15, 2.73, 2.07], "O89": [7.66, 9.69, 10.49], "O90": [9.18, 3.55, 5.12], "O91": [9.26, 8.41, 2.12], "O92": [9.87, 11.85, 2.03], "O93": [10.26, 8.56, -0.81], "O95": [0.24, 6.69, 8.17], "O96": [12.25, 2.86, 2.88], "O97": [3.09, 1.34, 1.42], "O98": [10.93, 12.14, 11.29], "O99": [5.79, 12.63, 7.91], "O100": [8.98, 12.7, 8.11], "O103": [9.24, 6.65, 4.91], "O104": [11.24, 5.94, 10.53], "O105": [8.89, 9.81, 7.67], "Co106": [9.3, 4.14, 1.04]}}, {"charge": "+3", "unpaired_electrons": 4, "carriers": "on or beside the defect", "lowest_of_the_charges_tried_at_fermi_levels": "above 0.65 eV and below 1.54 eV", "correction_included_in_hse06_ev": 0.76, "bonds_of_the_added_Co": "O at 1.83, O at 1.85, O at 1.86, O at 1.93 Å", "atoms_with_most_spin": [{"atom": "Co106", "spin": 3.09}, {"atom": "O88", "spin": 0.24, "from_the_added_atom_angstrom": 1.8, "bonds": "Co at 1.83, La at 2.42, La at 2.62, La at 2.62 Å"}, {"atom": "O51", "spin": 0.22, "from_the_added_atom_angstrom": 1.9, "bonds": "Co at 1.85, La at 2.35, La at 2.40, La at 2.65 Å"}, {"atom": "O84", "spin": 0.2, "from_the_added_atom_angstrom": 1.9, "bonds": "Co at 1.86, La at 2.27, La at 2.47, La at 2.71 Å"}], "other_minima": [{"uncorrected_energy_over_this_in_hse06_ev": 0.02, "unpaired_electrons": 2}, {"uncorrected_energy_over_this_in_hse06_ev": 0.07, "unpaired_electrons": 2}, {"uncorrected_energy_over_this_in_hse06_ev": 0.09, "unpaired_electrons": 4}], "unpaired_electrons_tried_in_either_method": [0, 2, 4], "starts": {"HSE06": 4, "r²SCAN": 29}, "largest_force_ev_per_angstrom": 0.017, "relaxed_positions_of_atoms_that_moved_over_0.15_angstrom": {"La1": [4.48, 8.28, 5.64], "La2": [9.46, 10.98, 9.78], "La3": [10.95, 8.17, 3.99], "La4": [7.94, 8.35, 5.99], "La5": [1.53, 10.68, 4.44], "La6": [1.18, 8.72, 7.4], "La8": [3.03, 9.16, 10.9], "La9": [10.46, 7.66, 8.98], "La10": [2.36, 11.68, 1.09], "La11": [3.95, 11.22, 7.89], "La12": [0.93, 1.43, 6.4], "La13": [2.99, 2.45, 9.68], "La14": [10.82, 1.0, 3.18], "La15": [6.1, 11.37, 11.49], "La16": [7.98, 10.64, 2.93], "La17": [4.58, 6.03, 12.03], "La18": [7.89, 4.97, 6.54], "La19": [6.73, 1.95, 9.05], "La20": [6.52, 8.48, 8.92], "La21": [10.89, 6.77, 0.54], "La22": [4.73, 8.76, 2.14], "La23": [4.25, 5.63, 8.16], "La24": [11.24, 4.47, 4.21], "La25": [4.66, 12.76, 3.63], "La26": [1.35, 5.35, 6.3], "La27": [11.47, 10.48, 0.91], "La28": [1.23, 5.59, 10.13], "La29": [0.48, 11.67, 9.6], "La30": [7.48, 2.35, 4.08], "La31": [7.92, 8.24, 12.22], "La32": [7.87, 6.44, 2.95], "La33": [10.64, 11.02, 6.36], "La34": [9.7, 2.03, 6.94], "La36": [8.16, 5.05, 10.38], "La37": [11.32, 3.44, 10.02], "La38": [4.59, 2.41, 6.27], "La39": [5.04, 2.24, 0.37], "La40": [7.34, 11.76, 6.61], "La41": [8.69, 1.26, 12.27], "O43": [3.53, 7.29, 3.71], "O44": [6.93, 3.27, 11.12], "O45": [0.88, 2.93, 10.9], "O46": [8.73, 5.85, 12.56], "O47": [5.95, 6.8, 6.94], "O48": [12.5, 3.87, 6.12], "O49": [0.04, 12.24, 5.4], "O50": [8.55, 6.61, 8.3], "O51": [10.18, 5.3, 2.3], "O52": [5.93, 9.82, 6.91], "O53": [8.7, 3.54, 8.53], "O54": [4.91, 3.4, 8.41], "O55": [3.54, 3.94, 11.47], "O56": [2.9, 7.12, 6.96], "O57": [12.62, 6.42, 4.37], "O58": [6.46, 6.78, 10.6], "O59": [2.08, 10.09, 8.96], "O60": [6.98, 2.47, 6.37], "O61": [6.36, 0.49, 1.14], "O62": [3.59, 4.51, 5.84], "O63": [6.56, 8.49, 4.06], "O64": [1.24, 10.71, 11.67], "O65": [6.7, 9.74, 1.18], "O66": [4.88, 9.95, 9.72], "O67": [9.17, 0.67, 4.94], "O68": [3.43, 13.04, 5.63], "O69": [12.14, 8.38, 1.94], "O70": [11.66, 10.53, 8.48], "O71": [4.12, 10.52, 12.46], "O72": [0.66, 5.43, 0.39], "O73": [5.93, 6.72, 1.57], "O74": [3.25, 6.79, 10.11], "O75": [2.86, 9.92, 6.17], "O76": [9.33, 9.82, 4.8], "O77": [2.03, 0.68, 8.37], "O78": [5.09, 2.61, 3.85], "O79": [2.1, 4.35, 8.44], "O80": [11.6, 1.77, 8.37], "O81": [6.87, 4.84, 4.29], "O82": [6.77, 12.16, 4.4], "O83": [8.03, 12.59, 10.74], "O84": [9.82, 3.38, 11.72], "O85": [0.37, 11.28, 2.37], "O86": [4.71, 1.21, 10.71], "O87": [12.31, 9.59, 5.48], "O88": [8.98, 2.57, 2.19], "O89": [7.6, 9.71, 10.5], "O90": [9.37, 3.65, 5.31], "O91": [9.24, 8.27, 2.06], "O92": [9.84, 11.81, 2.01], "O93": [10.09, 8.41, -1.01], "O94": [3.1, 4.75, 1.99], "O95": [0.21, 6.69, 8.1], "O96": [12.2, 2.85, 2.81], "O97": [3.01, 1.36, 1.44], "O98": [10.93, 12.14, 11.29], "O99": [5.75, 12.78, 7.86], "O100": [9.03, 12.52, 8.03], "O102": [3.38, 10.79, 3.04], "O103": [9.26, 6.72, 4.98], "O104": [11.09, 5.82, 10.38], "O105": [8.89, 9.63, 7.71], "Co106": [9.38, 4.05, 1.18]}}, {"charge": "+2", "unpaired_electrons": 3, "carriers": "on or beside the defect", "lowest_of_the_charges_tried_at_fermi_levels": "above 1.54 eV and below 2.91 eV", "correction_included_in_hse06_ev": 0.38, "bonds_of_the_added_Co": "O at 1.93, O at 1.97, O at 2.01, O at 2.04 Å", "atoms_with_most_spin": [{"atom": "Co106", "spin": 2.68}], "other_minima": [{"uncorrected_energy_over_this_in_hse06_ev": 0.33, "unpaired_electrons": 3}, {"uncorrected_energy_over_this_in_hse06_ev": 0.72, "unpaired_electrons": 1}], "unpaired_electrons_tried_in_either_method": [1, 3], "starts": {"HSE06": 5, "r²SCAN": 31}, "largest_force_ev_per_angstrom": 0.031, "relaxed_positions_of_atoms_that_moved_over_0.15_angstrom": {"La1": [4.49, 8.3, 5.64], "La2": [9.47, 11.02, 9.79], "La3": [10.95, 8.12, 4.0], "La4": [7.93, 8.39, 6.0], "La5": [1.52, 10.62, 4.41], "La6": [1.2, 8.72, 7.4], "La8": [3.05, 9.16, 10.9], "La9": [10.48, 7.69, 9.0], "La10": [2.36, 11.68, 1.08], "La11": [3.98, 11.24, 7.89], "La12": [0.95, 1.4, 6.38], "La13": [3.0, 2.46, 9.66], "La14": [10.82, 0.97, 3.16], "La15": [6.11, 11.4, 11.5], "La16": [8.0, 10.59, 2.95], "La17": [4.61, 6.02, 12.01], "La18": [7.94, 5.01, 6.54], "La19": [6.74, 2.0, 9.06], "La20": [6.55, 8.51, 8.93], "La21": [10.9, 6.73, 0.55], "La22": [4.74, 8.76, 2.14], "La23": [4.26, 5.64, 8.14], "La24": [11.27, 4.42, 4.15], "La25": [4.69, 12.77, 3.62], "La26": [1.37, 5.34, 6.27], "La27": [11.47, 10.43, 0.89], "La28": [1.25, 5.57, 10.12], "La29": [0.49, 11.67, 9.6], "La30": [7.53, 2.36, 4.05], "La31": [7.97, 8.28, 12.22], "La32": [7.93, 6.43, 2.93], "La33": [10.66, 11.02, 6.37], "La34": [9.71, 2.05, 6.94], "La36": [8.2, 5.08, 10.44], "La37": [11.3, 3.43, 10.03], "La38": [4.64, 2.44, 6.24], "La39": [5.04, 2.27, 0.38], "La40": [7.35, 11.81, 6.61], "La41": [8.73, 1.27, 12.31], "O43": [3.52, 7.32, 3.71], "O44": [6.84, 3.39, 11.09], "O45": [0.89, 2.92, 10.89], "O46": [8.77, 5.99, 12.55], "O47": [5.97, 6.84, 6.94], "O48": [12.55, 3.85, 6.09], "O49": [0.08, 12.19, 5.38], "O50": [8.57, 6.65, 8.34], "O51": [10.18, 5.47, 2.4], "O52": [5.94, 9.86, 6.92], "O53": [8.72, 3.57, 8.52], "O54": [4.91, 3.42, 8.39], "O55": [3.52, 3.96, 11.44], "O56": [2.91, 7.13, 6.94], "O57": [12.64, 6.39, 4.36], "O58": [6.47, 6.85, 10.64], "O59": [2.1, 10.09, 8.96], "O60": [7.01, 2.45, 6.37], "O61": [6.35, 0.52, 1.13], "O62": [3.62, 4.55, 5.81], "O63": [6.54, 8.57, 4.07], "O64": [1.25, 10.69, 11.66], "O65": [6.68, 9.75, 1.19], "O66": [4.9, 9.97, 9.72], "O67": [9.21, 0.66, 4.95], "O68": [3.49, 13.08, 5.63], "O69": [12.15, 8.36, 1.96], "O70": [11.67, 10.51, 8.49], "O71": [4.13, 10.53, 12.46], "O72": [0.68, 5.41, 0.38], "O73": [5.91, 6.65, 1.65], "O74": [3.26, 6.79, 10.09], "O75": [2.87, 9.94, 6.16], "O76": [9.35, 9.82, 4.82], "O77": [2.03, 0.67, 8.37], "O78": [5.12, 2.63, 3.79], "O79": [2.12, 4.35, 8.41], "O80": [11.61, 1.75, 8.36], "O81": [6.91, 4.85, 4.3], "O82": [6.8, 12.19, 4.41], "O83": [8.04, 12.64, 10.74], "O84": [9.78, 3.33, 11.64], "O85": [0.38, 11.23, 2.35], "O86": [4.73, 1.23, 10.71], "O87": [12.31, 9.54, 5.49], "O88": [9.07, 2.47, 2.25], "O89": [7.62, 9.75, 10.51], "O90": [9.41, 3.67, 5.32], "O91": [9.21, 8.39, 2.1], "O92": [9.86, 11.77, 2.0], "O93": [10.11, 8.45, -0.98], "O94": [3.13, 4.74, 1.97], "O95": [0.21, 6.69, 8.09], "O96": [12.25, 2.81, 2.76], "O97": [3.03, 1.35, 1.43], "O98": [10.95, 12.15, 11.29], "O99": [5.76, 12.82, 7.87], "O100": [9.06, 12.54, 8.03], "O102": [3.4, 10.79, 3.04], "O103": [9.22, 6.74, 5.05], "O104": [11.11, 5.83, 10.38], "O105": [8.9, 9.65, 7.73], "Co106": [9.39, 4.06, 1.2]}}, {"charge": "+1", "unpaired_electrons": 2, "carriers": "on or beside the defect", "lowest_of_the_charges_tried_at_fermi_levels": "above 2.91 eV and below 3.88 eV", "correction_included_in_hse06_ev": 0.16, "bonds_of_the_added_Co": "O at 1.80, O at 1.84 Å", "atoms_with_most_spin": [{"atom": "Co106", "spin": 1.96}], "other_minima": [{"uncorrected_energy_over_this_in_hse06_ev": 0.51, "unpaired_electrons": 2}], "unpaired_electrons_tried_in_either_method": [0, 2, 4], "starts": {"HSE06": 3, "r²SCAN": 28}, "largest_force_ev_per_angstrom": 0.016, "relaxed_positions_of_atoms_that_moved_over_0.15_angstrom": {"La1": [4.59, 7.88, 5.5], "La2": [9.48, 11.47, 9.79], "La4": [7.87, 8.84, 5.9], "La5": [1.73, 10.05, 4.21], "La6": [1.38, 8.23, 7.42], "La8": [3.19, 8.98, 10.75], "La9": [10.54, 8.06, 9.32], "La11": [4.0, 11.08, 7.64], "La12": [0.98, 1.28, 6.22], "La13": [2.95, 2.35, 9.7], "La14": [11.13, 0.79, 3.21], "La15": [6.04, 11.5, 11.28], "La16": [8.14, 10.64, 2.86], "La18": [7.45, 5.08, 6.36], "La19": [6.71, 2.26, 9.19], "La20": [6.53, 8.6, 8.97], "La21": [10.78, 6.74, 0.8], "La22": [4.71, 8.92, 1.97], "La23": [4.16, 5.8, 8.55], "La24": [11.01, 4.24, 3.93], "La26": [0.83, 4.86, 6.46], "La27": [11.57, 10.36, 0.82], "La28": [0.91, 5.48, 10.21], "La29": [0.68, 11.34, 9.45], "La30": [7.55, 2.08, 3.92], "La31": [8.08, 8.54, 12.16], "La32": [7.65, 6.61, 3.04], "La33": [10.96, 10.99, 6.39], "La34": [9.66, 2.38, 6.88], "La36": [8.65, 5.05, 10.52], "La37": [11.77, 2.48, 10.07], "La38": [4.55, 2.19, 6.39], "La39": [5.23, 2.36, 0.57], "La40": [7.47, 12.04, 6.79], "La41": [9.0, 1.44, 12.41], "La42": [3.93, 4.51, 4.08], "O43": [3.15, 7.87, 3.57], "O44": [6.57, 3.95, 11.15], "O45": [1.22, 1.74, 11.37], "O46": [8.73, 5.94, 12.8], "O47": [5.96, 6.83, 7.32], "O48": [11.81, 3.46, 6.06], "O49": [0.39, 11.86, 5.18], "O50": [8.39, 7.31, 9.81], "O51": [10.1, 6.09, 2.96], "O52": [5.94, 9.8, 6.88], "O53": [8.32, 3.96, 8.32], "O54": [4.67, 3.51, 8.33], "O55": [3.07, 4.37, 10.98], "O56": [2.95, 6.4, 6.6], "O57": [12.61, 6.08, 4.49], "O58": [5.08, 7.21, 10.25], "O59": [2.25, 9.91, 8.75], "O60": [6.87, 2.32, 6.23], "O61": [6.73, 1.12, 1.63], "O62": [2.53, 3.36, 5.71], "O63": [6.49, 8.64, 3.94], "O64": [1.32, 10.47, 11.55], "O65": [6.71, 10.1, 1.1], "O66": [4.95, 10.14, 9.66], "O67": [9.41, 0.76, 5.1], "O68": [3.69, 12.69, 5.72], "O69": [12.16, 8.36, 2.18], "O70": [11.72, 10.2, 8.57], "O71": [4.14, 10.55, 12.32], "O72": [0.45, 5.19, 0.61], "O73": [6.1, 7.09, 1.23], "O74": [2.31, 7.09, 9.43], "O75": [3.0, 9.47, 6.08], "O76": [9.57, 9.88, 4.77], "O77": [2.0, 0.59, 8.26], "O78": [5.06, 2.58, 3.93], "O79": [0.94, 3.61, 8.84], "O80": [11.5, 1.21, 8.06], "O81": [5.89, 5.59, 4.54], "O82": [6.95, 12.09, 4.5], "O83": [8.03, 12.96, 11.0], "O84": [9.93, 3.13, 11.03], "O85": [0.55, 11.13, 2.24], "O86": [4.78, 1.45, 10.87], "O87": [12.39, 9.31, 5.6], "O88": [9.4, 2.6, 2.34], "O89": [7.73, 10.09, 10.45], "O90": [8.95, 3.81, 5.05], "O91": [9.0, 8.51, 2.08], "O92": [10.03, 11.81, 1.99], "O93": [10.33, 8.79, -0.65], "O95": [-0.14, 6.49, 7.97], "O96": [12.43, 2.67, 2.78], "O98": [11.16, 12.44, 11.23], "O99": [5.75, 12.83, 8.13], "O100": [8.84, 13.09, 8.33], "O101": [3.19, 7.41, 0.63], "O102": [3.48, 10.87, 2.89], "O103": [8.73, 6.85, 5.4], "O104": [10.99, 6.2, 10.69], "O105": [8.92, 10.15, 7.64], "Co106": [8.9, 4.13, 1.54]}}, {"charge": "0", "unpaired_electrons": 3, "carriers": "some trapped elsewhere in the film", "lowest_of_the_charges_tried_at_fermi_levels": "above 3.88 eV", "bonds_of_the_added_Co": "O at 1.83, O at 1.87 Å", "atoms_with_most_spin": [{"atom": "Co106", "spin": 2.11}, {"atom": "La39", "spin": 0.16, "from_the_added_atom_angstrom": 4.1, "bonds": "O at 2.23, O at 2.31, O at 2.37, O at 2.44, La at 3.51 Å"}, {"atom": "La17", "spin": 0.12, "from_the_added_atom_angstrom": 4.8, "bonds": "O at 2.30, O at 2.34, O at 2.37, O at 2.56, O at 2.61, O at 3.11, La at 3.51 Å"}], "other_minima": [{"uncorrected_energy_over_this_in_hse06_ev": 0.19, "unpaired_electrons": 3}], "unpaired_electrons_tried_in_either_method": [1, 3], "starts": {"HSE06": 4, "r²SCAN": 32}, "largest_force_ev_per_angstrom": 0.027, "relaxed_positions_of_atoms_that_moved_over_0.15_angstrom": {"La1": [4.56, 7.84, 5.53], "La2": [9.49, 11.44, 9.79], "La4": [7.82, 8.92, 5.81], "La5": [1.71, 10.04, 4.21], "La6": [1.36, 8.25, 7.45], "La8": [3.2, 8.98, 10.77], "La9": [10.53, 8.05, 9.3], "La11": [4.0, 11.07, 7.65], "La12": [0.99, 1.29, 6.2], "La13": [2.99, 2.35, 9.72], "La14": [11.14, 0.8, 3.21], "La15": [6.05, 11.49, 11.27], "La16": [8.15, 10.73, 2.8], "La17": [4.78, 5.94, 12.24], "La18": [7.46, 5.14, 6.4], "La19": [6.74, 2.26, 9.2], "La20": [6.54, 8.58, 8.96], "La21": [10.76, 6.74, 0.79], "La22": [4.7, 8.94, 2.0], "La23": [4.14, 5.79, 8.62], "La24": [11.0, 4.25, 3.91], "La26": [0.86, 4.88, 6.42], "La27": [11.58, 10.36, 0.81], "La28": [0.91, 5.48, 10.21], "La29": [0.69, 11.35, 9.46], "La30": [7.56, 2.12, 3.9], "La31": [8.07, 8.53, 12.18], "La32": [7.58, 6.56, 3.03], "La33": [10.95, 11.01, 6.39], "La34": [9.66, 2.4, 6.86], "La36": [8.69, 5.04, 10.51], "La37": [11.84, 2.5, 10.01], "La38": [4.55, 2.2, 6.41], "La39": [5.35, 2.31, 0.59], "La40": [7.48, 12.07, 6.79], "La41": [9.07, 1.47, 12.37], "La42": [4.05, 4.43, 3.97], "O43": [3.11, 7.9, 3.59], "O44": [6.71, 3.79, 11.09], "O45": [1.25, 1.74, 11.35], "O46": [8.73, 5.99, 12.75], "O47": [5.92, 6.81, 7.37], "O48": [11.82, 3.47, 6.03], "O49": [0.4, 11.86, 5.18], "O50": [8.4, 7.28, 9.74], "O51": [10.05, 6.09, 2.96], "O52": [5.91, 9.78, 6.89], "O53": [8.35, 3.97, 8.29], "O54": [4.69, 3.51, 8.35], "O55": [3.1, 4.4, 10.96], "O56": [2.9, 6.43, 6.68], "O57": [12.57, 6.1, 4.47], "O58": [5.1, 7.19, 10.29], "O59": [2.26, 9.92, 8.78], "O60": [6.89, 2.28, 6.24], "O61": [6.82, 1.02, 1.65], "O62": [2.56, 3.39, 5.67], "O63": [6.38, 8.61, 3.93], "O64": [1.34, 10.48, 11.56], "O65": [6.7, 10.12, 1.09], "O66": [4.95, 10.12, 9.67], "O67": [9.43, 0.79, 5.08], "O68": [3.69, 12.69, 5.74], "O69": [12.12, 8.37, 2.17], "O70": [11.72, 10.21, 8.58], "O71": [4.14, 10.58, 12.33], "O72": [0.42, 5.18, 0.6], "O73": [6.09, 7.15, 1.23], "O74": [2.28, 7.12, 9.48], "O75": [2.98, 9.48, 6.09], "O76": [9.57, 9.94, 4.73], "O77": [2.0, 0.61, 8.26], "O78": [5.09, 2.47, 3.98], "O79": [0.98, 3.63, 8.81], "O80": [11.53, 1.22, 8.02], "O81": [5.85, 5.64, 4.65], "O82": [6.96, 12.02, 4.51], "O83": [8.07, 12.94, 11.01], "O84": [10.0, 3.13, 10.97], "O85": [0.56, 11.14, 2.24], "O86": [4.81, 1.44, 10.85], "O87": [12.36, 9.31, 5.6], "O88": [9.44, 2.61, 2.33], "O89": [7.74, 10.07, 10.44], "O90": [8.93, 3.85, 5.05], "O91": [8.98, 8.53, 2.08], "O92": [10.07, 11.84, 1.95], "O93": [10.33, 8.79, -0.66], "O94": [3.12, 4.69, 1.92], "O95": [-0.14, 6.49, 7.97], "O96": [12.45, 2.68, 2.79], "O98": [11.18, 12.43, 11.21], "O99": [5.75, 12.81, 8.13], "O100": [8.89, 13.08, 8.33], "O101": [3.18, 7.42, 0.67], "O102": [3.45, 10.87, 2.9], "O103": [8.7, 6.92, 5.41], "O104": [10.99, 6.22, 10.68], "O105": [8.91, 10.16, 7.61], "Co106": [8.88, 4.16, 1.53]}}], "notes_on_the_results": {"caution": ["This cell began to crystallise in the search, at one charge or more, by the strength of its Bragg reflections. So its levels and bonds needn't be an amorphous film's, and its searched states are given no formation energy."]}}